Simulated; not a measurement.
{"formula": "Ba6Fe25S27", "space_group": "P-4m2", "property": "effective masses", "method": {"name": "r²SCAN without spin–orbit coupling or phonons, as the bare bands' conductivity masses, averaged over each edge's carriers at 300 K", "program": "The DFT code and BoltzTraP2 26.3.1", "known_error": "We have no test on magnets or on bands as narrow as its holes', whose masses depend strongly on the functional, and whose real carriers often hop as small polarons."}, "notes": ["A carrier's mass is the harmonic mean over directions.", "The distance to the next band is the least at one k-point, among the states within 0.1 eV of the edge.", "A density-of-states mass is that of one band with both spins which would hold as many carriers.", "The moments are held in their order, which a real crystal may have lost at 300 K. Another order, even of nearly the same energy, can halve or double a heavy mass.", "Values are capped at 50 mₑ. A heavier mass is only rough, and the interpolation's noise can make it far too light.", "The remaining notes are on the crystal's structure and ground state.", "r²SCAN's large moments can open a gap in a chalcogenide or pnictide of Fe, Co or Ni that is really a metal, as FeSe is, though a real gap may also be over twice as wide.", "r²SCAN can choose the wrong magnetic order, or give one to a crystal that really has none.", "r²SCAN puts the magnetic metals Cr, Fe and Co too low in energy beside many of their compounds, so this crystal's energy above the hull may be too high."], "caution": "Some of these results are doubtful; see the notes after them.", "structure": {"cell": {"a": 10.348, "c": 10.442}, "sites": [["Ba", "2e", 0, 0, 0.2006], ["Ba", "4j", 0.3038, 0, 0.4999], ["Fe", "1b", 0.5, 0.5, 0], ["Fe", "8l", 0.1279, 0.371, 0.1327], ["Fe", "8l", 0.1275, 0.3735, 0.8701], ["Fe", "8l", 0.3756, 0.3758, 0.6243], ["S", "1d", 0, 0, 0.5], ["S", "2f", 0.5, 0.5, 0.2294], ["S", "2g", 0, 0.5, 0.2655], ["S", "2g", 0, 0.5, 0.735], ["S", "4j", 0.2447, 0, 0.9993], ["S", "4k", 0.2322, 0.5, 0.5001], ["S", "4k", 0.2558, 0.5, 0.0017], ["S", "8l", 0.2283, 0.229, 0.7288]], "relaxed_in": "r²SCAN", "starting_structure": "a measured one from the Crystallography Open Database"}, "values": {"electron_mass_mₑ": 2.9, "electron_masses_by_direction_mₑ": {"in the ab plane": 5.1, "along c": 1.6}, "electron_density_of_states_mass_mₑ": 1.3, "effective_density_of_conduction_states_at_300_K_per_cm3": 3.7e+19, "conduction_bottom_at": "Γ", "distance_to_the_next_conduction_band_of_its_spin_eV": 0.01, "distance_to_the_conduction_bottom_of_the_other_spin_eV": 0.17, "hole_mass_mₑ": 11, "hole_masses_by_direction_mₑ": {"in the ab plane": 7.3, "along c": "over 50"}, "hole_density_of_states_mass_mₑ": 9.0, "effective_density_of_valence_states_at_300_K_per_cm3": 6.8e+20, "valence_top_at": "R", "distance_to_the_next_valence_band_of_its_spin_eV": 0.0, "distance_to_the_valence_top_of_the_other_spin_eV": 0.02}, "ground_state": {"method": "r²SCAN", "program": "dft", "energy_above_hull_meV_per_atom": 34, "magnetic_order": "ferrimagnetic"}, "notes_on_the_results": {"notes": ["Holes, whose edge lies at R: 7.28 mₑ in the ab plane and 150 along c, with a harmonic mean of 10.7. Their density-of-states mass, that of one band with both spins which would hold as many carriers as all their valleys do, is 9.02 mₑ. At the edge's own wavevector, the next band of its spin lies 0.05 eV lower. Among the states within 0.1 eV of the edge, that vertical distance falls to zero. The other spin's edge lies about 0.02 eV lower.", "HSE06 puts the valence top at M, so the holes' masses may differ from these.", "The gap of these bands, 0.18 eV, is well under HSE06's, 0.91, but HSE06 can overstate the gaps of such compounds, so either may be the nearer.", "The real crystal may be a metal, without these band edges.", "The remaining notes are on the crystal's structure and ground state.", "Its volume ends 5% larger than in the measured structure from which it began, which is beyond the usual error.", "The crystal's structure is within 0.1 Å of space group P4/mmm.", "The crystal's relaxation began in space group Pm-3m with 58 atoms in the primitive cell, and didn't keep that symmetry."]}, "run_times": {"this_property": ["r²SCAN single point with band energies, 9 runs (58 atoms, 36 k-points, spin-polarised): from 93 s (bands at 12 k-points) to 9.9 min (bands at 108 k-points) on 16 vCPUs, summing to 70 min.", "BoltzTraP2, band interpolation and Boltzmann transport (58 atoms, 27 bands, 135 irreducible k-points): 4 s on 4 vCPUs (Intel Xeon).", "Together these used 19 vCPU-hours."]}}